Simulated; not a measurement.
{"molecule": "Ga(OiPr)2", "what": "The cross section and rate for the ionisation of diisopropoxogallium by electrons, with its polarisability, in the gas", "formula": "C6H14GaO2", "ligands": {"OiPr": "isopropoxo"}, "about": "Each species is calculated as one molecule in vacuum, in its lowest form found. Molecules are chosen to fill series, and some have never been made.", "series": ["The ions of M(OiPr)2, in the gas", "The ions of Ga(OiPr)X, in the gas", "The ions of GaX2, in the gas", "The ions of GaH₂₋ₙ(OiPr)ₙ, in the gas", "The ions of GaMe₂₋ₙ(OiPr)ₙ, in the gas", "The ions of GaCl₂₋ₙ(OiPr)ₙ, in the gas", "The ions of Ga(OiPr)ₙ, in the gas"], "method": {"structure": "The lowest form found of the neutral, a doublet, from starts that the learned potential OrbMol-v2 proposed. It was relaxed in ωB97X-D3(BJ), in PySCF.", "cross_section": "The binary-encounter-Bethe (BEB) model of Kim and Rudd (Phys. Rev. A 50, 3954), a formula with no fitted constant, on the binding and kinetic energies of Hartree–Fock orbitals from PySCF 2.15.1. Those are in def2-TZVP. The level with the largest share (99%) of the orbital that ωB97X-D3(BJ)'s ion lacks is moved to ωB97M-V's vertical ionisation energy, as is any that lies above that, and the others keep Hartree–Fock's energies, which are often too deep. The rates depend strongly on those levels, so they're rougher than the peak. It's the total over all the ions that a collision gives, but leaves out excitation followed by autoionisation. Orbitals of like energies are listed together. Atoms beyond Ne have that basis uncontracted, and SBKJC core potentials, after Huo and Kim (Chem. Phys. Lett. 319, 576). Ionisation from those cores is left out.", "on_G₀W₀'s_levels": "The same sum, on ωB97X-D3(BJ)'s orbitals in that basis, with their binding energies from PySCF's G₀W₀ (density-fitted, by analytic continuation), and with no level moved. Each estimates a band of the photoelectron spectrum, without spin–orbit coupling, though beyond about 20 eV a real band often breaks up into satellites. Levels that DFT puts deeper than 40 eV only keep DFT's energies, and are marked so. A level's make-up is Löwdin's, in the free atoms' orbitals. Each spin has levels of its own, which only roughly stand for the ion's multiplets.", "dipole_and_polarisability": "ωB97M-V without its VV10 term, in PySCF, with all electrons in x2c-TZVPPall and diffuse functions. The polarisability is the electronic part alone, from the dipole in small static fields."}, "checks_against_measurements": ["On 13 measured peak cross sections of main-group molecules (etchants, CO2 and halides of Si, Ga, Ge and Sn), BEB on Hartree–Fock's levels is off by a mean of 1.54 Å² (20.6%), and it misses the limits that were set beforehand (20% in values, 50% in their differences, and 85% of those with the right sign). Its mean signed error is -9.8%, and its largest is 3.71 Å². Its differences between related molecules are 38% off, and 10 of the 11 that are clearly not zero have the right sign. On those 13, BEB on G₀W₀'s levels is off by 22.7%, and misses the limits too. On 7 more (alcohols, oxides of nitrogen and C2H2), which are too few to judge, the two are off by 12.5% and 20.6%, or 16.1% and 19.5% with a rough value for SiMe4.", "The rates, and the cross sections away from the peak, aren't checked.", "On 240 measured photoelectron bands up to 20 eV, of 50 small closed-shell molecules with no metal (matched in order), G₀W₀ is off by a mean of 0.24 eV (1.6%) and at most 1.0 eV, which passes the limit of 3% that was set beforehand. On 58 measured first bands of closed shells, many with heavy atoms, G₀W₀ is off by a mean of 0.15 eV (1.3%) and at most 0.5 eV, which passes the limit of 3% that was set beforehand. Radicals' aren't checked.", "On 16 measured polarisabilities (of hydrides, halides, three metallocenes and OsO4), ωB97M-V is off by a mean of 0.31 Å³ (3.6%), which passes the limit of 6% that was set beforehand, as do its trends. It had no case like this one, so this counts as unchecked."], "vertical_ionisation_energy_eV": {"ωB97M-V": 7.86, "PBE0-D3(BJ)": 7.7, "r²SCAN-D4": 7.6, "B2GP-PLYP-D3(BJ)": 7.66}, "Hartree–Fock_orbitals_[binding_eV,kinetic_eV,electrons]": [[8.9, 37.7, 1, "moved to the ionisation energy"], [11.2, 50.4, 1], [11.3, 57.2, 2], [11.7, 51.2, 2], [11.9, 46.4, 2], [12.7, 37.0, 1], [13.7, 34.8, 5], [13.7, 40.3, 2], [14.0, 38.2, 1], [14.2, 43.0, 1], [14.7, 27.0, 4], [14.7, 43.2, 1], [15.0, 33.9, 1], [15.4, 32.4, 1], [16.2, 35.1, 5], [16.5, 39.3, 1], [17.1, 38.3, 2], [17.5, 31.7, 4], [21.4, 41.3, 3], [21.8, 40.0, 1], [25.4, 35.1, 4], [27.9, 50.1, 2], [28.0, 43.2, 2], [32.0, 341.4, 10], [35.8, 89.1, 2], [35.9, 80.4, 2], [123.2, 166.7, 6], [179.2, 88.6, 2], [305.8, 436.0, 12], [558.5, 794.5, 4]], "BEB_cross_section_Å²": {"8 eV": 0.0139, "10 eV": 0.23, "12 eV": 0.526, "15 eV": 1.93, "20 eV": 6.24, "30 eV": 13.1, "50 eV": 19.3, "70 eV": 21.0, "100 eV": 20.9, "200 eV": 17.2, "500 eV": 10.4, "1000 eV": 6.46}, "its_peak": {"eV": 82, "Å²": 21.2}, "BEB_rate_coefficient_for_Maxwellian_electrons_m³_per_s": {"kT = 2 eV": {"value": 4.1e-16, "with_the_methods'_highest_and_lowest_ionisation_energies": [4.1e-16, 4.5e-16]}, "kT = 3 eV": {"value": 3.2e-15, "with_the_methods'_highest_and_lowest_ionisation_energies": [3.2e-15, 3.4e-15]}, "kT = 5 eV": {"value": 2.3e-14, "with_the_methods'_highest_and_lowest_ionisation_energies": [2.3e-14, 2.3e-14]}, "kT = 10 eV": {"value": 1.3e-13, "with_the_methods'_highest_and_lowest_ionisation_energies": [1.3e-13, 1.3e-13]}}, "on_G₀W₀'s_levels": {"G₀W₀_levels_[binding_eV,kinetic_eV,electrons,make-up]": [[8.0, 44.8, 1, "35% Ga 4s, 33% O 2p"], [9.8, 62.5, 2, "74% O 2p"], [10.1, 53.7, 1, "59% O 2p"], [10.4, 54.4, 2, "60% O 2p, 24% C 2p"], [10.8, 49.9, 2, "46% O 2p, 22% C 2p"], [11.6, 41.2, 1, "28% C 2p, 26% O 2p"], [12.8, 34.3, 4, "59% C 2p, 31% H 1s"], [12.8, 38.4, 4, "40% C 2p, 34% H 1s"], [13.4, 45.9, 2, "42% C 2p, 32% O 2p"], [13.9, 27.5, 4, "59% C 2p, 38% H 1s"], [14.2, 32.8, 2, "46% C 2p, 27% H 1s"], [14.8, 33.7, 4, "62% C 2p"], [15.2, 41.1, 2, "52% C 2p, 20% H 1s"], [15.8, 37.3, 2, "50% C 2p, 20% O 2p"], [16.1, 32.7, 4, "55% C 2p, 20% H 1s"], [19.1, 46.3, 2, "27% C 2p, 26% H 1s"], [19.5, 42.6, 2, "24% C 2s, 24% H 1s"], [22.5, 36.2, 4, "48% C 2s, 33% H 1s"], [24.2, 114.0, 2, "38% C 2s, 20% Ga 3d"], [24.4, 85.8, 2, "42% C 2s"], [26.0, 262.7, 2, "72% Ga 3d"], [26.1, 340.0, 8, "95% Ga 3d"], [30.1, 73.8, 4, "60% O 2s"], [105.1, 165.5, 6, "100% Ga 3p", "DFT's"], [156.0, 87.9, 2, "100% Ga 3s", "DFT's"], [279.8, 435.5, 12, "99% C 1s", "DFT's"], [522.4, 793.8, 4, "100% O 1s", "DFT's"]], "BEB_cross_section_Å²": {"8 eV": 0.00143, "10 eV": 0.198, "12 eV": 0.9, "15 eV": 3.02, "20 eV": 8.25, "30 eV": 15.9, "50 eV": 22.5, "70 eV": 24.1, "100 eV": 23.7, "200 eV": 19.3, "500 eV": 11.7, "1000 eV": 7.25}, "its_peak": {"eV": 78, "Å²": 24.2}, "BEB_rate_coefficient_for_Maxwellian_electrons_m³_per_s": {"kT = 2 eV": 5.7e-16, "kT = 3 eV": 4.5e-15, "kT = 5 eV": 3e-14, "kT = 10 eV": 1.6e-13}, "agreement": "Its first level, at 7.98 eV, is 2% above ωB97M-V's vertical ionisation energy. Its peak is 14% above that on Hartree–Fock's levels, and its rate at kT = 3 eV is 39% above theirs."}, "in_ωB97M-V": {"dipole_moment_D": 2.18, "mean_polarisability_Å³": 17.8}, "atoms_in_ωB97X-D3(BJ)_Å": "Ga 0.000 0.000 0.000; C -1.647 -0.216 2.926; C -0.479 0.743 2.717; C 0.836 0.172 3.243; O -0.364 1.127 1.356; H -1.453 -1.175 2.413; H -1.804 -0.430 3.996; H -2.574 0.215 2.517; H -0.695 1.678 3.267; H 1.660 0.877 3.057; H 1.070 -0.780 2.736; H 0.782 -0.025 4.326; C 1.673 -0.322 -2.889; C 0.280 0.299 -2.829; C -0.813 -0.703 -3.191; O 0.036 0.892 -1.563; H 1.906 -0.687 -3.903; H 2.435 0.418 -2.600; H 1.740 -1.180 -2.196; H 0.241 1.132 -3.555; H -1.805 -0.231 -3.117; H -0.683 -1.084 -4.217; H -0.786 -1.566 -2.502", "run_times": ["ωB97X-D3(BJ) relaxations of a neutral species, with its vibrations, and its single points in four functionals and with spin–orbit coupling, and its ions at that structure, its Hartree–Fock orbitals and its dipole in small fields, in PySCF (23 atoms): 2,328 s on 8 vCPUs (AMD EPYC).", "ωB97X-D3(BJ) single points of a neutral and its cation, with the neutral's Hartree–Fock orbitals and G0W0 levels, in PySCF (23 atoms): 546 s on 8 vCPUs (Intel Xeon)."]}